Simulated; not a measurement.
{"formula": "ScMg8Au6", "space_group": "R-3", "property": "Bader charges", "method": {"name": "r²SCAN, with Bader's analysis of the density", "program": "our DFT code", "known_error": "In our tests on over 100 crystals, our DFT code's and VASP's mean charges of an element differed by 0.01 e in the median, and by about 0.3 e at most, in perchlorates, where our DFT code's match a calculation with all the electrons."}, "notes": ["A Bader charge is not an oxidation state: in a salt it's usually smaller, and in an alloy it also counts how the atoms share the space.", "Our own script averages the atoms' charges, and gives any maximum of the density on a bond between two like atoms of a non-metal or metalloid to those atoms.", "Electrons between the atoms, as in an electride, count as an atom's unless the density has a maximum there.", "The values leave out spin–orbit coupling."], "values": {"mean_charges_e": {"Sc": 1.62, "Mg": 1.55, "Au": -2.33}, "mean_basin_volumes_Å3": {"Sc": 11.8, "Mg": 6.9, "Au": 39.2}}, "structure": {"cell": {"a": 7.889, "c": 16.849}, "sites": [["Sc", "3a", 0, 0, 0], ["Mg", "6c", 0, 0, 0.3334], ["Mg", "18f", 0.0008, 0.3335, 0.8832], ["Au", "18f", 0.0008, 0.3361, 0.0538]], "relaxed_in": "r²SCAN", "starting_structure": "a calculated one from the Alexandria database"}, "ground_state": {"method": "r²SCAN", "program": "our DFT code", "energy_above_hull_meV_per_atom": 35, "magnetic_order": "none"}, "run_times": {"this_property": ["Our DFT code, r²SCAN single point with Bader charges (15 atoms, 324 k-points): 23 s on 16 vCPUs (Intel Xeon)."]}}